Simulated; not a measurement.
{"formula": "SmCo2Si2", "space_group": "I4/mmm", "property": "electric field gradients and quadrupole couplings", "method": {"name": "r²SCAN", "program": "our DFT code", "known_error": "In our tests on 74 crystals, 83 quadrupole couplings of various elements lay typically 10% from the measured ones, and within 25% four times in five, though small ones can be far off."}, "notes": ["The gradients are for atoms at rest. Vzz is the tensor's principal value of largest size. A coupling is the size of eQVzz/h, for the isotope's tabulated quadrupole moment Q (Stone, IAEA, INDC(NDS)-0833, 2021).", "In our tests on five metals of lanthanides with 4f in the core, each relaxed in both codes, our DFT code's and VASP's gradients at atoms other than the lanthanide and Pt differed by up to a quarter, and small ones and their asymmetries by more.", "Any hyperfine field from the 4f moments of Sm is left out.", "The remaining notes are on the crystal's structure and ground state.", "Sm is calculated as trivalent, with its 4f electrons held in the core, so their moment and levels are left out. Its PAW file is pslibrary's, regenerated with an added f projector that was set by agreement with VASP."], "caution": "Some of these results are doubtful; see the notes after them.", "values": {"sites": {"Sm": {"Vzz_1e21_V_per_m2": null}, "Co": {"Vzz_1e21_V_per_m2": -4.25, "asymmetry": 0.0, "Vzz_axis": "along c", "isotope": "59Co", "quadrupole_coupling_size_MHz": 43.1, "highest_NQR_line_MHz": 9.24}, "Si": {"Vzz_1e21_V_per_m2": 2.6, "asymmetry": 0.0}}}, "structure": {"cell": {"a": 3.886, "c": 9.865}, "sites": [["Sm", "2a", 0, 0, 0], ["Co", "4d", 0, 0.5, 0.25], ["Si", "4e", 0, 0, 0.3677]], "relaxed_in": "r²SCAN", "starting_structure": "a calculated one from the Materials Project"}, "ground_state": {"method": "r²SCAN", "program": "our DFT code", "energy_above_hull_meV_per_atom": 0, "magnetic_order_without_4f_moments": "none"}, "notes_on_the_results": {"notes": ["In 10²¹ V/m², Vzz comes out as −4.71 (asymmetry 0.00) at Sm. That isn't given as a value, since the 4f electrons are frozen as a round shell, which leaves out their own gradient.", "By Löwdin's projections, Co's d orbitals hold 7.99 electrons, and dxy + dx²−y² − (dxz + dyz)/2 − dz² is −0.15, with z along the axis of Vzz. These counts move charge from anions to cations, so they compare only between sites with like neighbours, and to about 0.03 electron. A positive imbalance makes Vzz more positive, but uneven p orbitals, which aren't counted, often outweigh it.", "At Si, a coarser mesh of k-points may change the gradient by up to a quarter, or by 0.04 × 10²¹ V/m² where it is small."]}, "run_times": {"this_property": ["Our DFT code, r²SCAN single point with electric field gradients, 2 runs (5 atoms): 16 s (3,087 k-points) and 24 s (5,400 k-points) on 4 vCPUs (AMD EPYC).", "Our DFT code, r²SCAN single point (5 atoms, 1,125 k-points): 11 s on 4 vCPUs (AMD EPYC).", "Together these used 3.4 vCPU-minutes."]}}